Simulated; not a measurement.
{"formula": "Sr2CrO3Cl", "space_group": "P4/nmm", "property": "magnetic ground state among collinear orders", "method": {"name": "r²SCAN+U (U = 1 eV on Cr)", "program": "dft", "known_error": "On oxides and halides with a U in our tests, it told rightly whether a magnet has a net moment or is an antiferromagnet in 158 of 184, missed measured ordered moments by 0.3 μB on average, and gave an order to 10 of 11 that really have none. Its competing phases and elements may have used any of our builds. Put on one zero, their energies agreed within 0.13 meV per atom in nine of ten, but about one magnetic run in fifty ended in another state."}, "notes": ["The moments are spins alone, and a site's is that within a sphere whose radius is about 0.4 of its atom's shortest bond.", "In our tests on oxides, the gap in r²SCAN with a U missed measured ones by 0.5 eV on average, and was about as often too wide as too narrow."], "caution": "Some of these results are doubtful; see the notes after them.", "structure": {"origin_choice": 2, "cell": {"a": 3.937, "c": 14.099}, "sites": [["Sr", "2c", 0.25, 0.25, 0.0952], ["Sr", "2c", 0.25, 0.25, 0.3411], ["Cr", "2c", 0.25, 0.25, 0.7888], ["O", "2c", 0.25, 0.25, 0.9223], ["O", "4f", 0.75, 0.25, 0.2283], ["Cl", "2c", 0.25, 0.25, 0.5797]], "relaxed_in": "r²SCAN+U (U = 1 eV on Cr)", "starting_structure": "a calculated one, made by putting other elements into a structure from the Materials Project or the Crystallography Open Database and relaxing it with the learned potential PET-OMat"}, "values": {"magnetic_order": "antiferromagnetic", "kind_of_order_is_decided_in_this_method": true, "net_moment_μB_per_formula_unit": 0.0, "site_moments_μB": {"Cr": [2.28, -2.28]}, "list_of_orders": [{"order": "spins opposed in half of the Cr–Cr pairs at 3.94 Å, half at 6.55 Å and half at 8.67 Å", "energy_meV_per_magnetic_atom": -3.5}, {"order": "the ground state's order (spins opposed in all of the Cr–Cr pairs at 3.94 Å, half at 6.55 Å and half at 8.67 Å)", "energy_meV_per_magnetic_atom": -2.7}, {"order": "spins opposed in none of the Cr–Cr pairs at 3.94 Å, all at 6.55 Å and none at 8.67 Å", "energy_meV_per_magnetic_atom": -1.1}, {"order": "spins opposed in none of the Cr–Cr pairs at 3.94 Å, all at 6.55 Å and all at 8.67 Å", "energy_meV_per_magnetic_atom": -1.1}, {"order": "parallel spins", "energy_meV_per_magnetic_atom": 0}]}, "ground_state": {"method": "r²SCAN+U", "program": "dft", "energy_above_hull_meV_per_atom": 0}, "notes_on_the_results": {"notes": ["By their coarse meshes of k-points, the list's energies can be several meV off.", "Spins are opposed in all of the Cr–Cr pairs at 3.94 Å and in none at 5.57 Å. The spins form alternating (110) layers, 2.8 Å apart. The pairs that O bridges at over 140° are Cr–O–Cr at 3.94 Å (166°), all opposed.", "This is the lowest state found from seven collinear starts. The list's distances and energies, per Cr, are from rougher runs with fewer k-points, on the structure relaxed from parallel spins. With the two compared states relaxed and with the full k-points, this state lies 7.8 meV per Cr below parallel spins. The order that is lowest in the list has no final run to set against this one, so the pattern of the opposed spins is in doubt. In rougher runs, whose k-points may differ, another magnetic order lies only 1.7 meV per Cr above the one that is given, and has a gap in r²SCAN+U that is about 0.4 eV narrower. The list leaves out further states, from 0.0 up."]}}